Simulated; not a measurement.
{"material": "amorphous SiO₂/largely crystalline HfO₂ with an oxide layer of Tb, at 10.9×10¹⁴ cations/cm²", "family": "thinner and thicker dipole layers between amorphous silica and largely crystalline hafnia", "design": {"dopant": "Tb", "codopant": null, "share": 50, "cations": 12}, "added_cations_1e14_per_cm2": {"Tb": 10.88}, "method": "Learned potentials made this structure. NEP89 quenched the two films, and PET-MAD relaxed them, and then, with every mass set to 25 u, melted the middle of the stack at 5000 K, held it at 3200 K for 4.5 ps, cooled it to 1400 K in 9 ps and then to 100 K, and relaxed it. r²SCAN in our DFT code at 500 eV (PAW, Γ point, dipole correction) then relaxed it for up to 12 steps, towards 0.12 eV/Å. Atoms tagged 0 stayed where the potentials put them, and those tagged 2 moved as one body. The undoped stacks' and crystalline oxides' values were calculated beforehand in our DFT code, with the same PAW files. A threshold shift is the vacuum step of a blank, which is the same stack with a layer of HfO₂, less this stack's. The learned potential is poor for open 4f shells, so it melted Y in place of Tb, and only the DFT relaxation tells the two apart. There Tb is trivalent, with its 4f electrons held in the core, so their levels are left out of the gap. The blank's layer has as many cations as this one. What HSE06 adds to the blank is taken from a blank with eight. No cell was tested for whether bonds still join the silica to the hafnia.", "check_against_measurements": "At this dose the method failed its check. With La, Al and Y, mean shifts from the blank were 0.37 V off, where predicting no shift gives 0.29, though the three came out in the measured order. From the stack with no layer, which wasn't the check's zero, they were 0.20 V off. The measured values were interpolated or scaled from other doses, and the other elements and quantities are unchecked at this one. No measured shift was compared for Tb.", "limits": "There is no silicon channel, gate metal or fixed charge, and the layer was put at the interface by hand. The potentials have no explicit long-range electrostatics. PET-MAD's energies favour large dipoles more than r²SCAN's do, so it probably exaggerates differences between layers. The slab's free faces can set its gap. The melt's height is fixed by an assumed volume for each oxide, which the added thickness mostly repeats.", "note": "This is one small glass. Its step scatters from glass to glass by 0.6 to 1.2 V, depending on the layer, so only the mean of many is a prediction. A state's shares are as our DFT code divides it among the atoms, and another division would give other shares.", "caution": "Some of these results are doubtful; see the notes after them.", "zero_of_the_shifts": "The blank only adds HfO₂ to HfO₂, which should shift nothing, yet its vacuum step lies 0.41 ± 0.05 V from that of the stack with no layer, for an unknown cause. So the zero of these shifts is unsure by about that much, and those from the blank were mostly more negative than the measured ones.", "threshold_shift_of_all_cells_V": {"mean": -0.633, "standard_error": 0.089, "cells": 128, "mean_from_the_stack_with_no_layer": -0.223}, "r2SCAN": {"vacuum_step_hafnia_less_silica_eV": -0.744, "slab_gap_eV": 4.162, "highest_filled_state_shares": {"Si": 0.0, "O": 0.95, "Hf": 0.04, "Tb": 0.01}, "lowest_empty_state_shares": {"Si": 0.07, "O": 0.63, "Hf": 0.08, "Tb": 0.23}, "threshold_shift_V": -1.249, "largest_force_left_eV_per_angstrom": 0.482, "dopants": {"Tb": {"effective_coordination_number": 5.43, "oxygen_bond_angstrom": 2.286, "share_of_its_oxygens_on_Si": 0.38, "share_of_its_oxygens_on_Hf": 0.57}}, "Si_O_Si_bridges": 41, "oxygens_on_one_Si": 14, "O_O_bonds": 0}, "structure_from_the_learned_potentials": {"cell_angstrom": [10.5, 10.5, 31.0], "elements": "Si Si Si O O Si O Si O O O O O Si O Si O Si O O O Si O O Si O O O O O Si Si Si O Si Si O Si O O O O Si O Si O O O O O Si Si O O O Si Si O O O Si O O Si O O O O O O O O O O Hf O Hf Hf Hf O O Hf O O O O O O Hf Hf O Hf Hf O O Hf Hf O O Hf Hf Hf O O O Hf O Hf O Hf Hf O O O O O Hf O O Hf O O O O O O O O O O Hf O O O O O Hf O O Hf O O O Hf Tb O Tb Tb Tb O O O O Tb O Tb Tb O O O O O Tb O Tb O O Tb Tb Tb O O O O", "tags": "011111111000010101011101111100100011001111100111110000000001000010010111211122221121122112212122121221212111221211121122111121211211222121222221111111111111111111111111111111", "positions_angstrom": [[6.223, 4.49, 6.787], [6.079, 4.217, 9.888], [8.466, 2.573, 10.854], [2.866, 5.332, 11.654], [10.229, 3.085, 14.511], [1.351, 5.4, 11.089], [1.145, 4.746, 9.622], [8.797, 2.578, 13.946], [7.834, 3.891, 14.101], [4.187, 0.811, 6.137], [7.568, 8.087, 6.238], [6.368, 3.982, 8.315], [7.666, 4.291, 6.039], [3.732, 8.379, 11.82], [9.73, 7.758, 7.72], [5.553, 0.283, 11.785], [4.166, 2.169, 8.331], [7.204, 0.156, 14.062], [9.373, 4.705, 7.974], [8.839, 2.129, 12.369], [4.792, 9.504, 12.388], [9.426, 8.706, 13.036], [4.89, 8.663, 6.592], [8.266, 9.837, 13.164], [4.59, 6.062, 16.43], [6.274, 5.775, 10.045], [6.761, 7.779, 11.476], [6.859, 10.343, 10.977], [3.679, 10.112, 8.43], [10.27, 10.38, 7.447], [7.478, 0.122, 9.521], [9.988, 9.17, 8.461], [6.169, 7.696, 7.047], [6.127, 0.39, 8.612], [5.987, 7.338, 10.162], [4.206, 4.509, 12.021], [9.416, 6.224, 5.69], [9.2, 7.764, 6.185], [9.62, 3.519, 10.312], [5.393, 5.34, 12.791], [3.663, 7.522, 13.188], [4.599, 5.454, 17.956], [1.008, 8.547, 10.689], [8.571, 9.499, 9.138], [10.389, 3.931, 8.986], [2.35, 9.111, 11.398], [8.388, 1.44, 9.714], [7.077, 3.374, 10.854], [1.016, 6.954, 10.813], [4.043, 7.586, 16.411], [9.216, 4.729, 6.344], [3.746, 9.859, 6.81], [6.428, 7.874, 8.671], [5.076, 3.48, 6.182], [2.205, 9.547, 6.27], [0.645, 10.102, 6.114], [0.906, 2.618, 6.444], [0.977, 9.071, 9.081], [0.717, 1.18, 5.642], [4.654, 3.871, 10.591], [3.995, 2.358, 6.711], [5.842, 6.102, 6.749], [2.51, 2.918, 6.319], [4.596, 0.791, 9.093], [4.547, 0.976, 10.709], [0.59, 2.769, 8.065], [10.373, 3.712, 5.768], [0.471, 4.767, 12.286], [10.183, 8.895, 5.419], [4.39, 7.683, 10.491], [6.134, 1.035, 13.13], [3.802, 3.434, 13.204], [9.84, 4.764, 23.759], [2.365, 2.429, 16.125], [4.645, 5.03, 20.25], [2.616, 9.975, 15.178], [1.091, 0.629, 24.052], [6.34, 8.537, 25.149], [2.836, 3.291, 25.151], [6.34, 10.011, 23.76], [2.804, 6.248, 19.999], [9.768, 2.23, 21.482], [6.339, 2.039, 23.566], [1.067, 0.862, 21.942], [1.095, 6.126, 21.925], [4.588, 1.994, 25.524], [1.09, 1.999, 25.524], [4.581, 0.883, 21.792], [6.359, 2.247, 21.43], [9.839, 3.293, 25.151], [2.841, 10.014, 23.766], [9.817, 7.529, 21.427], [6.336, 3.29, 25.151], [10.089, 6.224, 19.859], [1.09, 7.247, 25.525], [9.843, 8.542, 25.153], [4.48, 10.194, 19.956], [2.84, 2.041, 23.566], [6.11, 3.619, 19.661], [4.589, 0.627, 24.051], [4.587, 5.876, 24.044], [6.671, 2.47, 18.042], [6.343, 7.288, 23.562], [10.058, 3.551, 19.838], [8.085, 1.994, 25.522], [1.084, 10.184, 20.29], [0.872, 8.133, 16.709], [2.929, 2.299, 21.462], [8.091, 7.244, 25.518], [1.089, 5.88, 24.048], [6.371, 7.619, 21.398], [1.086, 4.441, 25.578], [6.301, 6.239, 19.99], [1.174, 3.348, 21.72], [2.726, 0.983, 19.873], [4.588, 4.435, 25.572], [1.16, 4.779, 20.298], [10.24, 8.812, 19.533], [9.846, 2.043, 23.568], [2.84, 8.54, 25.151], [4.56, 6.206, 21.92], [4.648, 3.481, 21.697], [8.163, 6.224, 21.899], [9.961, 0.978, 19.854], [8.088, 4.437, 25.574], [8.066, 0.939, 21.888], [9.842, 10.014, 23.764], [8.096, 8.656, 21.225], [1.074, 8.696, 21.727], [6.339, 4.761, 23.759], [2.841, 7.612, 21.5], [2.644, 8.895, 19.679], [4.591, 7.242, 25.518], [2.838, 7.291, 23.564], [9.85, 7.293, 23.565], [4.571, 8.732, 21.476], [8.088, 5.876, 24.047], [6.011, 8.948, 19.366], [2.836, 4.763, 23.763], [8.089, 0.626, 24.051], [4.592, 9.684, 25.576], [8.088, 9.686, 25.577], [1.092, 9.689, 25.581], [2.593, 0.516, 16.715], [5.624, 3.916, 14.626], [8.03, 8.922, 17.423], [2.087, 7.865, 14.869], [8.118, 9.994, 19.439], [9.638, 5.415, 13.824], [10.19, 8.956, 11.588], [5.968, 6.038, 15.532], [8.165, 1.121, 17.752], [10.486, 8.882, 14.256], [8.142, 4.923, 19.915], [5.411, 2.861, 16.591], [9.928, 2.368, 17.992], [1.91, 3.887, 14.356], [2.988, 3.684, 19.822], [8.141, 1.305, 14.797], [3.616, 4.975, 15.634], [0.685, 0.488, 17.376], [8.64, 7.286, 13.346], [3.112, 3.85, 17.59], [1.011, 5.817, 14.745], [6.119, 7.391, 13.433], [8.169, 3.758, 17.925], [1.321, 4.938, 18.147], [9.8, 9.53, 16.368], [1.213, 7.259, 18.53], [5.836, 8.946, 17.088], [4.286, 10.455, 17.77], [8.049, 3.402, 21.467], [6.189, 1.079, 19.688], [6.444, 9.568, 14.978]]}, "structure_after_r2SCAN": {"cell_angstrom": [10.5, 10.5, 31.0], "elements": "Si Si Si O O Si O Si O O O O O Si O Si O Si O O O Si O O Si O O O O O Si Si Si O Si Si O Si O O O O Si O Si O O O O O Si Si O O O Si Si O O O Si O O Si O O O O O O O O O O Hf O Hf Hf Hf O O Hf O O O O O O Hf Hf O Hf Hf O O Hf Hf O O Hf Hf Hf O O O Hf O Hf O Hf Hf O O O O O Hf O O Hf O O O O O O O O O O Hf O O O O O Hf O O Hf O O O Hf Tb O Tb Tb Tb O O O O Tb O Tb Tb O O O O O Tb O Tb O O Tb Tb Tb O O O O", "tags": "011111111000010101011101111100100011001111100111110000000001000010010111211122221121122112212122121221212111221211121122111121211211222121222221111111111111111111111111111111", "positions_angstrom": [[6.223, 4.49, 6.787], [6.149, 4.261, 9.879], [8.454, 2.555, 10.798], [2.687, 4.996, 11.936], [10.449, 2.983, 14.444], [1.293, 5.397, 11.131], [1.146, 4.709, 9.669], [8.993, 2.566, 13.855], [8.062, 3.897, 14.044], [4.187, 0.811, 6.137], [7.568, 8.087, 6.238], [6.368, 3.982, 8.315], [7.666, 4.291, 6.039], [3.829, 8.368, 11.722], [9.73, 7.758, 7.72], [5.585, 0.358, 11.766], [4.166, 2.169, 8.331], [7.321, 0.17, 13.964], [9.373, 4.705, 7.974], [8.925, 2.107, 12.284], [4.896, 9.499, 12.283], [9.506, 8.77, 12.951], [4.89, 8.663, 6.592], [8.329, 9.886, 12.979], [4.644, 6.162, 16.199], [6.618, 5.761, 10.08], [6.957, 7.887, 11.376], [6.907, 10.498, 10.961], [3.679, 10.112, 8.43], [10.27, 10.38, 7.447], [7.502, 0.155, 9.486], [9.988, 9.17, 8.461], [6.169, 7.696, 7.047], [6.127, 0.39, 8.612], [6.156, 7.298, 10.158], [4.257, 4.519, 11.993], [9.416, 6.224, 5.69], [9.2, 7.764, 6.185], [9.544, 3.572, 10.274], [5.416, 5.439, 12.688], [3.751, 7.518, 13.074], [5.012, 5.532, 17.648], [1.125, 8.53, 10.639], [8.571, 9.499, 9.138], [10.389, 3.931, 8.986], [2.47, 9.16, 11.308], [8.437, 1.465, 9.609], [6.989, 3.242, 10.839], [1.389, 6.96, 10.758], [3.697, 7.467, 16.347], [9.216, 4.729, 6.344], [3.746, 9.859, 6.81], [6.428, 7.874, 8.671], [5.076, 3.48, 6.182], [2.205, 9.547, 6.27], [0.645, 10.102, 6.114], [0.906, 2.618, 6.444], [0.977, 9.071, 9.081], [0.717, 1.18, 5.642], [4.637, 4.133, 10.462], [3.995, 2.358, 6.711], [5.842, 6.102, 6.749], [2.51, 2.918, 6.319], [4.596, 0.791, 9.093], [4.545, 1.026, 10.705], [0.59, 2.769, 8.065], [10.373, 3.712, 5.768], [0.172, 5.021, 12.208], [10.183, 8.895, 5.419], [4.534, 7.556, 10.492], [6.169, 1.052, 13.136], [4.134, 3.303, 13.099], [10.49, 5.05, 23.272], [2.588, 2.427, 16.007], [5.283, 5.298, 19.813], [2.895, 9.972, 15.062], [1.741, 0.915, 23.565], [6.99, 8.824, 24.662], [3.486, 3.577, 24.664], [6.99, 10.297, 23.273], [3.435, 6.525, 19.561], [10.391, 2.566, 21.019], [6.989, 2.325, 23.08], [1.841, 1.124, 21.396], [1.725, 6.421, 21.469], [5.238, 2.28, 25.037], [1.74, 2.285, 25.037], [5.194, 1.161, 21.294], [6.992, 2.549, 20.95], [10.49, 3.579, 24.665], [3.491, 10.3, 23.279], [10.448, 7.828, 20.935], [6.987, 3.576, 24.664], [10.774, 6.514, 19.364], [1.74, 7.533, 25.038], [10.493, 8.828, 24.666], [5.095, 10.431, 19.541], [3.49, 2.328, 23.079], [6.78, 3.872, 19.14], [5.239, 0.914, 23.564], [5.237, 6.162, 23.558], [7.397, 2.626, 17.59], [6.993, 7.574, 23.075], [10.644, 3.877, 19.405], [8.736, 2.281, 25.036], [1.673, 10.476, 19.688], [0.836, 8.101, 16.363], [3.538, 2.539, 21.004], [8.741, 7.531, 25.031], [1.739, 6.167, 23.562], [6.973, 7.889, 20.92], [1.736, 4.728, 25.091], [6.895, 6.558, 19.406], [1.764, 3.621, 21.292], [3.435, 1.386, 19.195], [5.238, 4.722, 25.086], [1.781, 5.052, 19.884], [10.726, 9.123, 19.167], [10.496, 2.33, 23.081], [3.49, 8.826, 24.664], [5.25, 6.489, 21.443], [5.336, 3.749, 21.252], [8.783, 6.472, 21.371], [10.604, 1.341, 19.433], [8.738, 4.723, 25.087], [8.694, 1.208, 21.372], [10.492, 10.3, 23.278], [8.71, 8.93, 20.92], [1.694, 8.983, 21.204], [6.989, 5.047, 23.272], [3.427, 7.908, 21.034], [3.287, 9.2, 19.207], [5.241, 7.529, 25.031], [3.488, 7.577, 23.078], [10.5, 7.579, 23.078], [5.137, 9.018, 21.084], [8.738, 6.162, 23.56], [6.674, 9.194, 19.162], [3.486, 5.05, 23.276], [8.739, 0.912, 23.564], [5.242, 9.97, 25.089], [8.738, 9.972, 25.09], [1.742, 9.976, 25.094], [3.186, 0.526, 16.542], [5.85, 3.967, 14.406], [8.446, 9.125, 17.154], [2.1, 7.957, 14.578], [8.716, 10.35, 19.222], [9.727, 5.519, 14.039], [10.262, 8.822, 11.484], [6.042, 6.495, 15.392], [8.993, 1.336, 17.331], [10.632, 9.148, 14.043], [8.77, 5.227, 19.401], [5.854, 2.921, 16.386], [10.713, 2.732, 17.53], [2.154, 3.889, 14.225], [3.604, 4.004, 19.559], [8.275, 1.305, 14.681], [3.957, 4.889, 15.407], [1.442, 0.339, 17.444], [8.757, 7.383, 13.416], [3.771, 3.66, 17.415], [1.257, 5.784, 14.63], [6.24, 7.593, 13.35], [8.84, 3.992, 17.354], [1.954, 4.924, 17.748], [10.184, 9.867, 16.205], [1.903, 7.429, 17.978], [6.417, 8.693, 16.976], [4.974, 10.394, 17.378], [8.663, 3.699, 20.995], [6.856, 1.341, 19.201], [6.61, 9.516, 14.835]]}, "notes_on_the_results": {"known_limit": "Where our DFT code holds a lanthanide's 4f shell in the core, it uses pslibrary's PAW files with an added f projector. That projector was set by agreement with VASP, so a repeat in VASP isn't wholly independent. "}, "run_times": ["melt and quench of 2 cells with the learned potential PET-MAD, 64 runs (174 atoms): 2,714 to 5,619 s each on 4 vCPUs (AMD EPYC, Intel Xeon).", "r²SCAN relaxation in our DFT code, 128 runs (174 atoms): 144 to 793 s each on 16 vCPUs (AMD EPYC, Intel Xeon).", "HSE06 single point in our DFT code, 4 runs (174 atoms): 538 to 1,112 s each on 16 vCPUs (AMD EPYC, Intel Xeon)."]}